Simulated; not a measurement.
{"title": "On β-ZrF₄(100), SiCl(CH₃)₃ hands one Cl to one Zr atom, and leaves with one of the surface's halogen atoms", "sort": "barrier of a ligand exchange", "process": "A model of a step in thermal atomic layer etching. Materials and reagents are varied systematically, so this pair needn't be a known or workable etch.", "equation": "F* + SiCl(CH₃)₃ → Cl* + SiF(CH₃)₃", "notation": "A star marks what is bound to the surface. Each gas is the one written molecule, though some would condense or form dimers, as those of Al and Ga do strongly.", "surface": "β-ZrF₄(100). The reacting atom is one of the top Zr atoms, chosen for its low coordination. It starts with 6 F as neighbours, of which 1 F is terminal. Only paths that hand the ligand to that atom were searched.", "series": [{"series": "On fluorides and fluorinated surfaces, SiCl(CH₃)₃ hands one Cl to a metal atom, and leaves with one of the surface's halogen atoms", "what_changes": "the surface", "here": "β-ZrF₄(100)"}, {"series": "On surfaces of ZrF₄, SiCl(CH₃)₃ hands one Cl to a metal atom, and leaves with one of the surface's halogen atoms", "what_changes": "the face or the site", "here": "β-ZrF₄(100)"}, {"series": "On β-ZrF₄(100), a reagent hands one Cl to one Zr atom, and leaves with one of the surface's halogen atoms", "what_changes": "the reagent", "here": "SiCl(CH₃)₃"}, {"series": "On β-ZrF₄(100), a compound of Si hands one Cl to one Zr atom, and leaves with one of the surface's halogen atoms", "what_changes": "the ligands that stay", "here": "SiCl(CH₃)₃"}, {"series": "On β-ZrF₄(100), Si(CH₃)₃L hands one L to one Zr atom, and leaves with one of the surface's halogen atoms", "what_changes": "the ligand L", "here": "Cl"}], "method": {"slab": "The slab was cut from the crystal, at r²SCAN+rVV10's lattice, as a stoichiometric and nonpolar one whose ending the learned potential PET-MAD chose. Both its sides were relaxed in r²SCAN+rVV10 before its lowest atoms were held. For this record DFT relaxed all but the 54 held atoms of the slab's 160 (Zr₃₂F₁₂₈), in a periodic cell of 12.59 by 12.59 Å at 75° (1.54 nm²) that is 30 Å high.", "dft": "Plane-wave PAW DFT, with a cutoff of 570 eV (around which the plane waves fade out), the Γ point alone, Gaussian smearing of 0.02 eV and a dipole correction. Each gas is one molecule in a box, at the same cutoff. Structures were converged on r²SCAN+rVV10's own forces, to 0.03 eV/Å unless a doubt says otherwise, by our optimiser, in which a learned potential only chooses the next point. Each energy is then a single point with a search for lower electronic states, magnetic ones included. The values in HSE06-D3(BJ), rev-vdW-DF2, RPBE and ωB97M-V are such single points on r²SCAN+rVV10's structures, and not those methods' own minima or saddles. RPBE has no dispersion term, so can put a state that dispersion binds, as it does a large adsorbed molecule, far too high.", "search": "Paths were searched with the potential PET-MAD (PET-MAD-S 1.6, learned from r²SCAN without spin), with D3(BJ) added. From 15 choices of reacting atoms it relaxed 224 poses with the bonds half made, tried to climb from 44 of them to saddles, and drove the bonds from 20 other starts, and found 25 paths, repeats included. The choices were of these sorts: Si goes to a terminal F of the same Zr atom; Si goes to a terminal F that isn't bonded to that Zr atom; Si goes to a bridging F of the same Zr atom; Si goes to a bridging F that isn't bonded to that Zr atom. 3 of the lowest paths were then tried in DFT. The record gives one that runs downhill from the gas if there is one, and otherwise the lowest, preferring those without side reactions. Each saddle has a negative curvature in DFT, and was followed down on both sides. A lower path, or another reaction altogether, may exist. Any barrier between the gas and the path's start wasn't searched for in DFT. Where a path's products lie above its saddle, it was ranked mostly by their energy in the potential. The potential also searched for deeper bound states, from about 30 starts in which the ligand had already passed.", "zero_point_terms": "They are harmonic, from the vibrations of 12 atoms at and around the reacting bonds, with all the others held. None is given for a value whose free molecule isn't wholly among those atoms.", "warnings": "The optimiser's points go through the program's interface for dynamics, which can warn of a trajectory's energy whenever the search jumps to an unrelated structure. A real change of electronic state at a given structure shows against its single point, and is then listed as a doubt."}, "known_errors": ["This sort missed our check against the temperatures at which chlorosilanes begin to exchange Cl for F on fluoride powders, which tests only an order. Over 14 cases, the path's highest point over the free reagent in r²SCAN+rVV10 put 16 of 22 like pairs (73%) in the measured order, where the mark was 75% and chance gives 50%. No other reagent or sort of surface was tested. Si(CH₃)₄, which doesn't react, lay above SiCl₄ on 5 of the 5 fluorides that have both values, where the mark was 5 of 6. No single step's measured barrier was found.", "A search with twice the effort and another seed led DFT to a highest saddle or a product over 0.1 eV lower in 8 of 28 repeated cases (by up to 1.19 eV), and to another sort of outcome in 3. On bare oxides alone, it found a lower one in 4 of 7. A finer k-mesh changed 14 cases' energies by 0.003 eV on average (0.4% of their mean size), and by at most 0.01.", "Molecules and crystals passed our check of the changes between like cases, against measured or tabulated enthalpies, which include the vibrations that these energies lack. r²SCAN+rVV10's mean errors, with their shares of the enthalpies' mean size, were 0.17 eV (5%) for 19 sublimations of halides, 0.10 eV (9%) for 13 gaseous dimers and adducts, 0.31 eV (33%) for 9 gas reactions that each exchange two to four F for Cl (half of it from InF₃ alone) and 0.33 eV (35%) for 4 reactions that form gaseous acetylacetonates. In the first two groups its values mostly lie above the enthalpies. On r²SCAN+rVV10's structures the four shares were 4, 8, 50 and 52% in HSE06-D3(BJ); 11, 10, 39 and 46% in rev-vdW-DF2; 43, 42, 41 and 53% in RPBE; 4, 5, 35 and 24% in ωB97M-V.", "Energies are electronic ones, extrapolated to no smearing, with no zero-point, thermal or entropy terms and no spin–orbit coupling. They hold for this slab and coverage, and the slab's size wasn't varied for this case."], "doubts": ["Some of these results are doubtful; see the notes after them."], "reacting_bonds": {"site_and_mechanism": "Si goes to a terminal F of the same Zr atom", "bonds_to_form": ["Cl162–Zr25", "Si161–F143"], "bonds_to_break": ["Si161–Cl162"], "bonds_free_to_break_or_stay": ["F143–Zr25"]}, "outcome": "One saddle was found on the path. Off this path, a larger rise is the leaving molecule's desorption (with any later settling of the surface), after the exchange, from the most strongly bound state that a separate search found.", "values": [{"quantity": "barrier", "definition": "The energy of the saddle less that of the adsorbed complex. The path itself starts 0.27 eV above the latter, and no barrier between those two was calculated.", "eV": {"r²SCAN+rVV10": 1.0, "HSE06-D3(BJ)": 1.03, "rev-vdW-DF2": 0.94, "RPBE": 0.9, "ωB97M-V": 1.02}, "agreement": "The slab's 4 methods with dispersion span 0.09 eV, or 9% of r²SCAN+rVV10's value.", "zero_point_term_to_add_eV": {"r²SCAN+rVV10": -0.02}}, {"quantity": "saddle's energy from the gas", "definition": "The energy of the saddle less that of the reactants apart. It's negative where the saddle lies below the gas's level.", "eV": {"r²SCAN+rVV10": -0.05, "HSE06-D3(BJ)": 0.01, "rev-vdW-DF2": 0.12, "RPBE": 1.18, "ωB97M-V": -0.06}, "agreement": "The slab's 4 methods with dispersion disagree on the sign, and span 0.18 eV. RPBE, without dispersion, has the opposite sign to r²SCAN+rVV10."}, {"quantity": "reverse barrier", "definition": "The energy of the saddle less that of the path's end.", "eV": {"r²SCAN+rVV10": 0.97, "HSE06-D3(BJ)": 0.99, "rev-vdW-DF2": 0.85, "RPBE": 0.76, "ωB97M-V": 0.97}, "agreement": "The slab's 4 methods with dispersion span 0.14 eV, or 14% of r²SCAN+rVV10's value.", "zero_point_term_to_add_eV": {"r²SCAN+rVV10": -0.03}}, {"quantity": "largest rise", "definition": "Each method's own largest rise from one state to a later one, between the reactants and the products, among the path's states that it calculated. In r²SCAN+rVV10 it's from the adsorbed complex to the saddle.", "eV": {"r²SCAN+rVV10": 1.0, "HSE06-D3(BJ)": 1.03, "rev-vdW-DF2": 0.94, "RPBE": 1.18, "ωB97M-V": 1.02}, "agreement": "The slab's 4 methods with dispersion span 0.09 eV, or 9% of r²SCAN+rVV10's value.", "zero_point_term_to_add_eV": {"r²SCAN+rVV10": -0.02}}, {"quantity": "adsorption energy", "definition": "The energy of the adsorbed complex less that of the reactants apart. It's negative where the gas binds, before it reacts. Only places near the reacting sites were searched.", "eV": {"r²SCAN+rVV10": -1.05, "HSE06-D3(BJ)": -1.01, "rev-vdW-DF2": -0.82, "RPBE": 0.28, "ωB97M-V": -1.08}, "agreement": "The slab's 4 methods with dispersion agree on the sign, and span 0.26 eV, or 25% of r²SCAN+rVV10's value. RPBE, without dispersion, has the opposite sign to r²SCAN+rVV10."}, {"quantity": "reaction energy", "definition": "The energy of the products apart less that of the reactants apart. It's negative where the step releases energy. The surface after was relaxed from this path's end, and may not be in its lowest form.", "eV": {"r²SCAN+rVV10": -0.14, "HSE06-D3(BJ)": -0.12, "rev-vdW-DF2": -0.08, "RPBE": 0.05, "ωB97M-V": -0.11}, "agreement": "The slab's 4 methods with dispersion agree on the sign, and span 0.06 eV, or 43% of r²SCAN+rVV10's value. RPBE, without dispersion, has the opposite sign to r²SCAN+rVV10."}, {"quantity": "reaction energy before anything leaves", "definition": "The energy of the path's end less that of the reactants apart.", "eV": {"r²SCAN+rVV10": -1.02, "HSE06-D3(BJ)": -0.98, "rev-vdW-DF2": -0.73, "RPBE": 0.41, "ωB97M-V": -1.03}, "agreement": "The slab's 4 methods with dispersion agree on the sign, and span 0.30 eV, or 29% of r²SCAN+rVV10's value. RPBE, without dispersion, has the opposite sign to r²SCAN+rVV10."}, {"quantity": "desorption energy of what leaves", "definition": "The energy of the products apart less that of the path's end. It includes the surface's relaxation afterwards, and no barrier to it was searched for.", "eV": {"r²SCAN+rVV10": 0.88, "HSE06-D3(BJ)": 0.85, "rev-vdW-DF2": 0.65, "RPBE": -0.37, "ωB97M-V": 0.93}, "agreement": "The slab's 4 methods with dispersion agree on the sign, and span 0.28 eV, or 32% of r²SCAN+rVV10's value. RPBE, without dispersion, has the opposite sign to r²SCAN+rVV10."}, {"quantity": "energy of the deepest bound state that a separate search found", "definition": "From the reactants apart. The potential proposed it, and DFT relaxed it. The way into it wasn't calculated. In it the exchange is done, and the molecule that is to leave is still adsorbed. It has the bonds Zr25–F143 2.22, Zr25–Cl162 2.35, F143–Si161 1.71, Si161–C163 1.84, Si161–C167 1.85 and Si161–C171 1.84 Å.", "eV": {"r²SCAN+rVV10": -1.35, "HSE06-D3(BJ)": -1.3, "rev-vdW-DF2": -1.06, "RPBE": 0.08, "ωB97M-V": -1.37}, "agreement": "The slab's 4 methods with dispersion agree on the sign, and span 0.31 eV, or 23% of r²SCAN+rVV10's value. RPBE, without dispersion, has the opposite sign to r²SCAN+rVV10."}, {"quantity": "rise from that state", "definition": "The energy of the leaving gas and the surface after the step, less that state's. It is the leaving molecule's desorption (with any later settling of the surface), after the exchange, from the most strongly bound state that a separate search found. It matters only if the molecule reaches that state. The other values count from the path's own states.", "eV": {"r²SCAN+rVV10": 1.21, "HSE06-D3(BJ)": 1.18, "rev-vdW-DF2": 0.98, "RPBE": -0.03, "ωB97M-V": 1.26}, "agreement": "The slab's 4 methods with dispersion span 0.28 eV, or 23% of r²SCAN+rVV10's value."}], "rate_constants": {"about": "log₁₀ of rates in s⁻¹ over one saddle at one site, by harmonic transition-state theory. Each takes its method's energies, and r²SCAN+rVV10's quantum vibrations of the atoms that the zero-point terms cover, with those under 50 cm⁻¹ raised to that. The spread is that of the methods with dispersion. It isn't the whole error, since tunnelling, other paths, anharmonic motion and the other atoms' entropy are left out. None is given where a barrier is too low for the theory, or from a molecule that the method binds by under 3kT. They haven't been checked against measurements, and aren't rates of growth or etching.", "tables": [{"of": "From the adsorbed complex over the saddle. The molecule can desorb instead, so this doesn't rank gases by how readily they react.", "rates": [{"celsius": 150, "log10_per_second": {"r²SCAN+rVV10": 0.8, "HSE06-D3(BJ)": 0.5, "rev-vdW-DF2": 1.5, "RPBE": null, "ωB97M-V": 0.6}, "spread_in_decades": 1.0}, {"celsius": 250, "log10_per_second": {"r²SCAN+rVV10": 3.0, "HSE06-D3(BJ)": 2.8, "rev-vdW-DF2": 3.6, "RPBE": null, "ωB97M-V": 2.9}, "spread_in_decades": 0.8}, {"celsius": 350, "log10_per_second": {"r²SCAN+rVV10": 4.6, "HSE06-D3(BJ)": 4.4, "rev-vdW-DF2": 5.0, "RPBE": null, "ωB97M-V": 4.4}, "spread_in_decades": 0.6}]}, {"of": "Backwards from the path's end over the saddle. The molecule can desorb instead, so this doesn't rank gases by how readily they react.", "rates": [{"celsius": 150, "log10_per_second": {"r²SCAN+rVV10": 1.3, "HSE06-D3(BJ)": 1.1, "rev-vdW-DF2": 2.8, "RPBE": null, "ωB97M-V": 1.4}, "spread_in_decades": 1.7}, {"celsius": 250, "log10_per_second": {"r²SCAN+rVV10": 3.5, "HSE06-D3(BJ)": 3.3, "rev-vdW-DF2": 4.7, "RPBE": null, "ωB97M-V": 3.5}, "spread_in_decades": 1.4}, {"celsius": 350, "log10_per_second": {"r²SCAN+rVV10": 5.0, "HSE06-D3(BJ)": 4.8, "rev-vdW-DF2": 6.0, "RPBE": null, "ωB97M-V": 5.0}, "spread_in_decades": 1.2}]}]}, "states": {"about": "All of these are r²SCAN+rVV10's, unless a key names another method. An atom's number is its place in the cell, and a bonded neighbour is any atom within about 1.3 times the sum of the covalent radii, which at a saddle can be a mere contact. Energies count from the surface before the step, with any arriving gas far away. An imaginary wavenumber is from DFT's curvature along a direction that the optimiser's model gave, so its size is a lower limit. A slab's gap and edges are those of the whole thin slab at its k-points, surface states and underside included, so they aren't the material's own. Where a molecule has no bound empty level, its LUMO is a state of its box. The dipole is the whole cell's, and is positive where its positive end is on top.", "in_order": [{"state": "the surface before the step", "is": "a minimum", "lengths_Å": {"F143–Zr25": 1.88}, "bonded_neighbours_Å": {"Zr25": "F143 1.88, F133 2.02, F110 2.03, F119 2.04, F124 2.05, F116 2.12", "F143": "Zr25 1.88"}, "bader_charges_e": {"Zr25": 2.88, "F143": -0.65}, "gap_eV": {"r²SCAN+rVV10": 5.56, "HSE06-D3(BJ)": 7.06}, "band_edges_from_the_vacuum_eV": {"r²SCAN+rVV10": {"highest_filled": -10.82, "lowest_empty": -5.26}, "HSE06-D3(BJ)": {"highest_filled": -11.98, "lowest_empty": -4.92}}, "dipole_e_Å": 0.01}, {"state": "the arriving gas", "is": "a molecule of SiC₃H₉Cl", "lengths_Å": {"Si161–Cl162": 2.08}, "bonded_neighbours_Å": {"Si161": "C167 1.86, C163 1.86, C171 1.86, Cl162 2.08", "Cl162": "Si161 2.08"}, "bader_charges_e": {"Si161": 2.96, "Cl162": -0.81}, "homo_lumo_gap_eV": {"r²SCAN+rVV10": 7.08, "HSE06-D3(BJ)": 7.34}}, {"state": "the adsorbed complex", "is": "a minimum off the path, the lowest that was found with the gas whole, which may lie at another site", "energy_eV": -1.05, "lengths_Å": {"Si161–Cl162": 2.19, "Cl162–Zr25": 2.78, "Cl162–Zr32": 3.77}, "bonded_neighbours_Å": {"Zr25": "F143 1.89, F119 2.06, F133 2.07, F110 2.07, F116 2.09, F124 2.09, Cl162 2.78", "Zr32": "F150 1.89, F111 2.07, F135 2.08, F138 2.08, F115 2.10, F140 2.15, F137 2.19", "Si161": "C171 1.84, C163 1.85, C167 1.85, Cl162 2.19", "Cl162": "Si161 2.19, Zr25 2.78"}, "bader_charges_e": {"Zr25": 2.87, "Zr32": 2.9, "Si161": 2.92, "Cl162": -0.75, "sum over the atoms from the gas": 0.13}, "gap_eV": {"r²SCAN+rVV10": 3.68, "HSE06-D3(BJ)": 4.68}, "dipole_e_Å": 0.81}, {"state": "the path's start", "is": "a minimum", "energy_eV": -0.78, "lengths_Å": {"Cl162–Zr25": 2.75, "Si161–F143": 3.21, "Si161–Cl162": 2.18, "F143–Zr25": 1.9}}, {"state": "the saddle", "is": "a saddle", "energy_eV": -0.05, "lengths_Å": {"Cl162–Zr25": 2.49, "Si161–F143": 2.14, "Si161–Cl162": 2.61, "F143–Zr25": 2.03}, "angles_deg": {"Si161–Cl162–Zr25": 93, "F143–Zr25–Cl162": 72, "Cl162–Si161–F143": 68, "Zr25–F143–Si161": 126}, "imaginary_wavenumber_per_cm": 179, "bonded_neighbours_Å": {"Zr25": "F143 2.03, F119 2.05, F110 2.05, F133 2.06, F124 2.11, F116 2.12, Cl162 2.49", "F143": "Zr25 2.03, Si161 2.14", "Si161": "C167 1.84, C171 1.85, C163 1.87, F143 2.14, Cl162 2.61", "Cl162": "Zr25 2.49, Si161 2.61"}, "bader_charges_e": {"Zr25": 2.85, "F143": -0.77, "Si161": 2.88, "Cl162": -0.63}, "gap_eV": {"r²SCAN+rVV10": 3.33, "HSE06-D3(BJ)": 4.32}, "dipole_e_Å": 0.73}, {"state": "the path's end", "is": "a minimum", "energy_eV": -1.02, "lengths_Å": {"Cl162–Zr25": 2.37, "Si161–F143": 1.73, "Si161–Cl162": 3.72, "F143–Zr25": 2.18}, "bonded_neighbours_Å": {"Zr25": "F116 2.03, F119 2.06, F110 2.07, F133 2.08, F124 2.14, F143 2.18, Cl162 2.37", "F143": "Si161 1.73, Zr25 2.18", "Si161": "F143 1.73, C171 1.84, C167 1.84, C163 1.85", "Cl162": "Zr25 2.37"}, "bader_charges_e": {"Zr25": 2.82, "F143": -0.86, "Si161": 3.02, "Cl162": -0.59}, "gap_eV": {"r²SCAN+rVV10": 3.69, "HSE06-D3(BJ)": 4.73}, "dipole_e_Å": 0.71}, {"state": "the surface after the step", "is": "a minimum", "lengths_Å": {"Cl162–Zr25": 2.32}, "bonded_neighbours_Å": {"Zr25": "F133 2.01, F110 2.03, F119 2.04, F124 2.05, F116 2.12, Cl162 2.32", "Cl162": "Zr25 2.32"}, "bader_charges_e": {"Zr25": 2.79, "Cl162": -0.56}, "gap_eV": {"r²SCAN+rVV10": 4.12, "HSE06-D3(BJ)": 5.15}, "band_edges_from_the_vacuum_eV": {"r²SCAN+rVV10": {"highest_filled": -9.34, "lowest_empty": -5.22}, "HSE06-D3(BJ)": {"highest_filled": -10.02, "lowest_empty": -4.87}}, "dipole_e_Å": 0.05}, {"state": "the leaving gas", "is": "a molecule of SiC₃H₉F", "lengths_Å": {"Si161–F143": 1.61}, "bonded_neighbours_Å": {"F143": "Si161 1.61", "Si161": "F143 1.61, C163 1.86, C167 1.86, C171 1.86"}, "bader_charges_e": {"F143": -0.88, "Si161": 3.06}, "homo_lumo_gap_eV": {"r²SCAN+rVV10": 7.31, "HSE06-D3(BJ)": 7.63}}]}, "structures": {"about": "Positions in Å of the reacting groups and the atoms that hold them, with the vacuum along +z. The minima and saddles are r²SCAN+rVV10's. The slab is periodic in its plane, so two bonded atoms may be printed a cell apart.", "the path's start": "Zr25 15.15 11.79 17.95; F110 17.06 11.09 18.17; F116 16.03 12.88 16.34; F119 13.27 11.83 17.11; F124 15.27 10.42 16.38; F133 14.54 13.72 18.30; F143 14.43 10.34 18.94; Si161 15.32 10.98 21.96; Cl162 15.86 12.50 20.50; C163 15.94 11.74 23.53; H164 15.46 12.70 23.73; H165 15.73 11.07 24.37; H166 17.02 11.91 23.49; C167 13.47 10.86 21.91; H168 13.01 11.83 22.09; H169 13.11 10.46 20.96; H170 13.14 10.18 22.70; C171 16.23 9.44 21.51; H172 16.07 8.69 22.29; H173 15.89 9.02 20.56; H174 17.31 9.62 21.43", "the saddle": "Zr25 15.16 11.79 17.99; F110 17.09 11.11 18.12; F116 15.99 12.86 16.36; F119 13.25 11.75 17.25; F124 15.26 10.39 16.41; F133 14.54 13.74 18.27; F143 14.52 10.12 18.94; Si161 14.62 9.77 21.05; Cl162 15.54 12.13 20.43; C163 15.55 10.12 22.63; H164 15.25 11.06 23.10; H165 15.32 9.30 23.32; H166 16.63 10.14 22.48; C167 12.82 10.12 21.21; H168 12.58 11.18 21.20; H169 12.25 9.63 20.42; H170 12.50 9.71 22.17; C171 15.06 8.03 20.59; H172 14.66 7.42 21.41; H173 14.63 7.69 19.66; H174 16.14 7.88 20.57", "the path's end": "Zr25 15.20 11.91 17.93; F110 17.07 11.05 18.09; F116 16.00 12.84 16.31; F119 13.24 11.47 17.46; F124 15.25 10.36 16.46; F133 14.11 13.69 17.88; F143 14.77 10.23 19.26; Si161 14.79 9.59 20.86; Cl162 15.96 12.99 19.91; C163 16.40 10.08 21.63; H164 16.40 11.11 21.98; H165 16.56 9.43 22.49; H166 17.24 9.95 20.96; C167 13.31 10.40 21.59; H168 13.41 11.48 21.62; H169 12.40 10.15 21.03; H170 13.16 10.05 22.62; C171 14.66 7.77 20.64; H172 14.74 7.30 21.63; H173 13.72 7.46 20.21; H174 15.49 7.38 20.04", "the deeper bound state": "Zr25 15.19 11.87 17.94; F110 17.07 11.02 18.17; F116 16.02 12.87 16.30; F119 13.29 11.64 17.15; F124 15.28 10.36 16.49; F133 14.25 13.69 18.17; F143 16.42 13.18 19.25; Si161 16.85 13.59 20.86; Cl162 14.48 10.66 19.82; C163 17.79 15.16 20.65; H164 18.66 15.02 20.02; H165 17.16 15.95 20.23; H166 18.15 15.50 21.62; C167 15.25 13.75 21.76; H168 14.74 12.80 21.87; H169 15.45 14.15 22.76; H170 14.58 14.45 21.26; C171 17.87 12.16 21.42; H172 18.79 12.06 20.84; H173 18.15 12.31 22.47; H174 17.32 11.22 21.36"}, "notes_on_the_results": {"doubts": ["The highest saddle lies 0.7 eV above the top of the potential's best path. Either the potential is that far off here, or DFT has lost a lower route."]}, "run_times": ["search for a molecule's low forms with the learned potential OrbMol-v2, 2 runs (14 atoms): 22 to 32 s each on 8 vCPUs (AMD EPYC).", "search for the step's paths with the learned potential PET-MAD and D3(BJ) (174 atoms): 6,333 s on 16 vCPUs (AMD EPYC).", "r²SCAN+rVV10 relaxation, with the learned potential PET-MAD choosing the steps, 13 runs (160 to 174 atoms): 44 to 338 s each on 16 vCPUs (AMD EPYC, Intel Xeon).", "r²SCAN+rVV10 single point, with a search for lower electronic states, 16 runs (160 to 174 atoms): 111 to 410 s each on 16 vCPUs (AMD EPYC, AMD EPYC 9755, Intel Xeon, Intel Xeon Platinum 8488C).", "r²SCAN+rVV10 relaxation of a molecule in the DFT code, with the learned potential PET-MAD choosing the steps, 3 runs (14 atoms): 24 to 41 s each on 8 vCPUs (AMD EPYC, Intel Xeon).", "r²SCAN+rVV10 single point of a molecule in the DFT code, with a search for lower electronic states, 5 runs (14 atoms): 28 to 63 s each on 8 vCPUs (AMD EPYC, AMD EPYC 9755, Intel Xeon).", "r²SCAN+rVV10 search for saddles and their ends in the DFT code, with the learned potential PET-MAD choosing the steps (174 atoms): 4,473 s on 16 vCPUs (Intel Xeon).", "rev-vdW-DF2 single point of a molecule in the DFT code, with a search for lower electronic states, 4 runs (14 atoms): 30 to 47 s each on 8 vCPUs (AMD EPYC, Intel Xeon).", "RPBE single point of a molecule in the DFT code, with a search for lower electronic states, 4 runs (14 atoms): 9 to 30 s each on 8 vCPUs (AMD EPYC, Intel Xeon).", "HSE06-D3(BJ) single point of a molecule in the DFT code, with a search for lower electronic states, 4 runs (14 atoms): 38 to 60 s each on 8 vCPUs (AMD EPYC, Intel Xeon).", "ωB97M-V single point of a molecule in the DFT code, with a search for lower electronic states, 2 runs (14 atoms): 130 to 158 s each on 8 vCPUs (AMD EPYC, Intel Xeon).", "rev-vdW-DF2 single point, with a search for lower electronic states, 4 runs (160 to 174 atoms): 52 to 68 s each on 16 vCPUs (AMD EPYC).", "RPBE single point, with a search for lower electronic states, 4 runs (160 to 174 atoms): 42 to 130 s each on 16 vCPUs (AMD EPYC, Intel Xeon).", "HSE06-D3(BJ) single point, with a search for lower electronic states, 3 runs (160 atoms): 20 to 23 s each on one H200.", "ωB97M-V single point, with a search for lower electronic states, 3 runs (160 atoms): 55 to 68 s each on one H200.", "rev-vdW-DF2 single points on 4 structures in the DFT code, with a search for lower electronic states (174 atoms): 714 s on 16 vCPUs (Intel Xeon).", "RPBE single points on 4 structures in the DFT code, with a search for lower electronic states (174 atoms): 442 s on 16 vCPUs (AMD EPYC 9755).", "HSE06-D3(BJ) single points on 4 structures in the DFT code, with a search for lower electronic states (174 atoms): 88 s on one H100.", "ωB97M-V single points on 4 structures in the DFT code, with a search for lower electronic states (174 atoms): 298 s on one H100.", "r²SCAN+rVV10 force constants by finite differences in the DFT code, 5 runs (160 to 174 atoms): 465 to 2,359 s each on 16 vCPUs (AMD EPYC, AMD EPYC 9755, Intel Xeon).", "r²SCAN+rVV10 force constants by finite differences in the DFT code, 2 runs (14 atoms): 211 to 222 s each on 8 vCPUs (AMD EPYC, Intel Xeon).", "search for bound states with the learned potential PET-MAD and D3(BJ) (174 atoms): 509 s on 16 vCPUs (Intel Xeon).", "HSE06-D3(BJ) single point, with a search for lower electronic states (174 atoms): 25 s on one H100.", "ωB97M-V single point, with a search for lower electronic states (174 atoms): 72 s on one H100.", "search for low forms with the learned potential PET-MAD and D3(BJ) (160 atoms): 1,865 s on 16 vCPUs (Intel Xeon).", "r²SCAN+rVV10 relaxation of a molecule in the DFT code, with the learned potential OrbMol-v2 choosing the steps, 2 runs (14 atoms): 19 to 33 s each on 16 vCPUs (AMD EPYC).", "a run of the DFT code that needed more memory, 2 runs (14 atoms): 55 to 87 s each on 8 vCPUs (AMD EPYC).", "ωB97M-V single point of a molecule in the DFT code, with a search for lower electronic states, 2 runs (14 atoms): 18 to 19 s each on one H200."]}